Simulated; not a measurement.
{"series": "Core levels after adsorption of Ru(EtCp)2 on bare oxides", "what_changes": "the oxide", "about": "These values are gathered from the members' own records, and the series may have further members that aren't given here. A pair of members is compared in the methods that have both. The methods disagree on it if two put it in opposite orders, each by more than any stated margin, and it's otherwise too close to tell if one is within that margin. Signs are counted likewise. A percentage is null where the mean size is within the margin. Agreement between methods doesn't show that they're right.", "quantities": [{"quantity": "Ru 3d5/2 binding energy from the clean face's vacuum level, in eV", "methods_and_checks": ["Plane-wave PAW DFT in VASP 6.6.1, as the difference of total energies with and without a core hole, corrected on a surface for the hole's periodic images. Each functional takes the same structure, which r²SCAN+rVV10 in our DFT code relaxed, mostly from a learned potential's proposal. Each element's binding energies are tied to one measured line, so the functionals' agreement on their size shows little, and it's their changes between members that test them. The runs have a frozen core, and on our test molecules r²SCAN's 2p shifts of Al, Si, P and S were on average 6 to 7% larger than all-electron PySCF's, by up to 0.6 eV, and some metals' were off by as large a share or more. A small shift whose initial- and final-state parts nearly cancel can be off by a larger one. A member with unlike atoms of an element gives the sort that its note names. Unless the quantity names an element, that atom can be of another element from one member to the next, as the one that binds comes first. Outside metals each face has its own zero, its vacuum level, so a change of binding energy between faces includes that of their potentials, and spectra wouldn't show it as it stands. Members can differ in their site and coverage, and their own records have the known errors."], "members": [{"member": "bare MgO(100)", "note": "3d5/2 of Ru in Ru(EtCp)2 (which has no bond to the surface), bonded to 10 C; its sort is unchecked against measurements", "r²SCAN": 284.87, "HSE06": 284.84, "PBEsol": 284.76}, {"member": "bare α-Al₂O₃(0001)", "note": "3d5/2 of Ru in Ru(EtCp)2, bonded to 10 C, and to Al of the surface; its sort is unchecked against measurements", "r²SCAN": 286.17, "HSE06": 286.15, "PBEsol": 286.06}, {"member": "bare Cu₂O(111)", "note": "3d5/2 of Ru in Ru(EtCp)2, bonded to 10 C; its own record has a doubt; its sort is unchecked against measurements. Its energy was slow to settle, probably as electrons drifted into a level that the hole pulls down, so every functional's value may include some or all of that transfer.", "HSE06": 285.72, "PBEsol": 285.47}, {"member": "bare monoclinic ZrO₂(-111)", "note": "3d5/2 of Ru in Ru(EtCp)2, bonded to 10 C; its sort is unchecked against measurements", "r²SCAN": 285.59, "PBEsol": 285.47}, {"member": "bare monoclinic HfO₂(-111)", "note": "3d5/2 of Ru in Ru(EtCp)2, bonded to 10 C; its sort is unchecked against measurements", "r²SCAN": 285.62, "HSE06": 285.62, "PBEsol": 285.5}]}, {"quantity": "shift from free Ru(EtCp)2's Ru bonded to 10 C, in eV", "methods_and_checks": ["Plane-wave PAW DFT in VASP 6.6.1, as the difference of total energies with and without a core hole, corrected on a surface for the hole's periodic images. Each functional takes the same structure, which r²SCAN+rVV10 in our DFT code relaxed, mostly from a learned potential's proposal. Each element's binding energies are tied to one measured line, so the functionals' agreement on their size shows little, and it's their changes between members that test them. The runs have a frozen core, and on our test molecules r²SCAN's 2p shifts of Al, Si, P and S were on average 6 to 7% larger than all-electron PySCF's, by up to 0.6 eV, and some metals' were off by as large a share or more. A small shift whose initial- and final-state parts nearly cancel can be off by a larger one. A member with unlike atoms of an element gives the sort that its note names. Unless the quantity names an element, that atom can be of another element from one member to the next, as the one that binds comes first. Outside metals each face has its own zero, its vacuum level, so a change of binding energy between faces includes that of their potentials, and spectra wouldn't show it as it stands. Members can differ in their site and coverage, and their own records have the known errors."], "members": [{"member": "bare MgO(100)", "note": "3d5/2 of Ru in Ru(EtCp)2 (which has no bond to the surface), bonded to 10 C; counted from free Ru(EtCp)2's Ru bonded to 10 C; its sort is unchecked against measurements", "r²SCAN": -0.62, "HSE06": -0.64, "PBEsol": -0.67}, {"member": "bare α-Al₂O₃(0001)", "note": "3d5/2 of Ru in Ru(EtCp)2, bonded to 10 C, and to Al of the surface; counted from free Ru(EtCp)2's Ru bonded to 10 C; its sort is unchecked against measurements", "r²SCAN": 0.69, "HSE06": 0.66, "PBEsol": 0.63}, {"member": "bare Cu₂O(111)", "note": "3d5/2 of Ru in Ru(EtCp)2, bonded to 10 C; counted from free Ru(EtCp)2's Ru bonded to 10 C; its own record has a doubt; its sort is unchecked against measurements. Its energy was slow to settle, probably as electrons drifted into a level that the hole pulls down, so every functional's value may include some or all of that transfer.", "HSE06": 0.23, "PBEsol": 0.05}, {"member": "bare monoclinic ZrO₂(-111)", "note": "3d5/2 of Ru in Ru(EtCp)2, bonded to 10 C; counted from free Ru(EtCp)2's Ru bonded to 10 C; its sort is unchecked against measurements", "r²SCAN": 0.1, "HSE06": 0.11, "PBEsol": 0.04}, {"member": "bare monoclinic HfO₂(-111)", "note": "3d5/2 of Ru in Ru(EtCp)2, bonded to 10 C; counted from free Ru(EtCp)2's Ru bonded to 10 C; its sort is unchecked against measurements", "r²SCAN": 0.14, "HSE06": 0.13, "PBEsol": 0.07}]}, {"quantity": "C 1s binding energy from the clean face's vacuum level, in eV", "methods_and_checks": ["Plane-wave PAW DFT in VASP 6.6.1, as the difference of total energies with and without a core hole, corrected on a surface for the hole's periodic images. Each functional takes the same structure, which r²SCAN+rVV10 in our DFT code relaxed, mostly from a learned potential's proposal. Each element's binding energies are tied to one measured line, so the functionals' agreement on their size shows little, and it's their changes between members that test them. The runs have a frozen core, and on our test molecules r²SCAN's 2p shifts of Al, Si, P and S were on average 6 to 7% larger than all-electron PySCF's, by up to 0.6 eV, and some metals' were off by as large a share or more. A small shift whose initial- and final-state parts nearly cancel can be off by a larger one. A member with unlike atoms of an element gives the sort that its note names. Unless the quantity names an element, that atom can be of another element from one member to the next, as the one that binds comes first. Outside metals each face has its own zero, its vacuum level, so a change of binding energy between faces includes that of their potentials, and spectra wouldn't show it as it stands. Members can differ in their site and coverage, and their own records have the known errors."], "members": [{"member": "bare MgO(100)", "note": "1s of C in Ru(EtCp)2 (which has no bond to the surface), bonded to H, 2 C and Ru; its sort is unchecked against measurements", "r²SCAN": 289.21, "HSE06": 289.26, "PBEsol": 289.29}, {"member": "bare α-Al₂O₃(0001)", "note": "1s of C in Ru(EtCp)2, bonded to H, 2 C and Ru; its sort is unchecked against measurements", "r²SCAN": 290.15, "HSE06": 290.23, "PBEsol": 290.24}, {"member": "bare Cu₂O(111)", "note": "1s of C in Ru(EtCp)2, bonded to H, 2 C and Ru, and to Cu of the surface; its sort is unchecked against measurements", "r²SCAN": 290.16, "HSE06": 290.33, "PBEsol": 290.24}, {"member": "bare monoclinic ZrO₂(-111)", "note": "1s of C in Ru(EtCp)2, bonded to H, 2 C and Ru, and to Zr of the surface; its sort is unchecked against measurements", "r²SCAN": 289.83, "HSE06": 289.92, "PBEsol": 289.91}, {"member": "bare monoclinic HfO₂(-111)", "note": "1s of C in Ru(EtCp)2, bonded to H, 2 C and Ru, and to Hf of the surface; its sort is unchecked against measurements", "r²SCAN": 289.74, "HSE06": 289.83, "PBEsol": 289.82}], "agreement": {"margin": 0.1, "all methods": {"on_each_member's_sign": {"agree": 5, "disagree": 0}, "on_each_pair's_order": {"agree": 8, "disagree": 0, "too_close_to_tell": 2}}, "HSE06 against r²SCAN": {"on_each_member's_sign": {"agree": 5, "disagree": 0}, "on_each_pair's_order": {"agree": 8, "disagree": 0, "too_close_to_tell": 2}, "mean_difference": 0.096, "mean_absolute_difference_as_percent_of_the_mean_size": 0.0, "mean_absolute_difference_in_changes_between_members_as_percent_of_their_mean_size": 10.8}, "PBEsol against r²SCAN": {"on_each_member's_sign": {"agree": 5, "disagree": 0}, "on_each_pair's_order": {"agree": 8, "disagree": 0, "too_close_to_tell": 2}, "mean_difference": 0.082, "mean_absolute_difference_as_percent_of_the_mean_size": 0.0, "mean_absolute_difference_in_changes_between_members_as_percent_of_their_mean_size": 0.9}}}, {"quantity": "shift from free Ru(EtCp)2's C bonded to H, 2 C and Ru, in eV", "methods_and_checks": ["Plane-wave PAW DFT in VASP 6.6.1, as the difference of total energies with and without a core hole, corrected on a surface for the hole's periodic images. Each functional takes the same structure, which r²SCAN+rVV10 in our DFT code relaxed, mostly from a learned potential's proposal. Each element's binding energies are tied to one measured line, so the functionals' agreement on their size shows little, and it's their changes between members that test them. The runs have a frozen core, and on our test molecules r²SCAN's 2p shifts of Al, Si, P and S were on average 6 to 7% larger than all-electron PySCF's, by up to 0.6 eV, and some metals' were off by as large a share or more. A small shift whose initial- and final-state parts nearly cancel can be off by a larger one. A member with unlike atoms of an element gives the sort that its note names. Unless the quantity names an element, that atom can be of another element from one member to the next, as the one that binds comes first. Outside metals each face has its own zero, its vacuum level, so a change of binding energy between faces includes that of their potentials, and spectra wouldn't show it as it stands. Members can differ in their site and coverage, and their own records have the known errors."], "members": [{"member": "bare MgO(100)", "note": "1s of C in Ru(EtCp)2 (which has no bond to the surface), bonded to H, 2 C and Ru; counted from free Ru(EtCp)2's C bonded to H, 2 C and Ru (the mean of 8 such atoms, at 289.82 eV in r²SCAN, which lie from 289.76 to 289.88); its sort is unchecked against measurements", "r²SCAN": -0.61, "HSE06": -0.64, "PBEsol": -0.66}, {"member": "bare α-Al₂O₃(0001)", "note": "1s of C in Ru(EtCp)2, bonded to H, 2 C and Ru; counted from free Ru(EtCp)2's C bonded to H, 2 C and Ru (the one at 289.88 eV in r²SCAN, 1.43, 1.43 and 2.18 Å from its heavy neighbours); its sort is unchecked against measurements. Of its like atoms that share a line, only the one with the hole gives the shift. They differ in the gas, so a step to another member can include a change of atom.", "r²SCAN": 0.28, "PBEsol": 0.23}, {"member": "bare Cu₂O(111)", "note": "1s of C in Ru(EtCp)2, bonded to H, 2 C and Ru, and to Cu of the surface; counted from free Ru(EtCp)2's C bonded to H, 2 C and Ru (the one at 289.77 eV in r²SCAN, 1.43, 1.43 and 2.18 Å from its heavy neighbours); its sort is unchecked against measurements. Of its like atoms that share a line, only the one with the hole gives the shift. They differ in the gas, so a step to another member can include a change of atom.", "r²SCAN": 0.39, "HSE06": 0.48, "PBEsol": 0.34}, {"member": "bare monoclinic ZrO₂(-111)", "note": "1s of C in Ru(EtCp)2, bonded to H, 2 C and Ru, and to Zr of the surface; counted from free Ru(EtCp)2's C bonded to H, 2 C and Ru (the one at 289.88 eV in r²SCAN, 1.43, 1.43 and 2.18 Å from its heavy neighbours); its sort is unchecked against measurements", "r²SCAN": -0.05, "HSE06": -0.04, "PBEsol": -0.1}, {"member": "bare monoclinic HfO₂(-111)", "note": "1s of C in Ru(EtCp)2, bonded to H, 2 C and Ru, and to Hf of the surface; counted from free Ru(EtCp)2's C bonded to H, 2 C and Ru (the one at 289.77 eV in r²SCAN, 1.43, 1.43 and 2.18 Å from its heavy neighbours); its sort is unchecked against measurements", "r²SCAN": -0.03, "HSE06": -0.03, "PBEsol": -0.08}]}, {"quantity": "shift from free Ru(EtCp)2's C bonded to 3 C and Ru, in eV", "methods_and_checks": ["Plane-wave PAW DFT in VASP 6.6.1, as the difference of total energies with and without a core hole, corrected on a surface for the hole's periodic images. Each functional takes the same structure, which r²SCAN+rVV10 in our DFT code relaxed, mostly from a learned potential's proposal. Each element's binding energies are tied to one measured line, so the functionals' agreement on their size shows little, and it's their changes between members that test them. The runs have a frozen core, and on our test molecules r²SCAN's 2p shifts of Al, Si, P and S were on average 6 to 7% larger than all-electron PySCF's, by up to 0.6 eV, and some metals' were off by as large a share or more. A small shift whose initial- and final-state parts nearly cancel can be off by a larger one. A member with unlike atoms of an element gives the sort that its note names. Unless the quantity names an element, that atom can be of another element from one member to the next, as the one that binds comes first. Outside metals each face has its own zero, its vacuum level, so a change of binding energy between faces includes that of their potentials, and spectra wouldn't show it as it stands. Members can differ in their site and coverage, and their own records have the known errors."], "members": [{"member": "bare MgO(100)", "note": "1s of C in Ru(EtCp)2 (which has no bond to the surface), bonded to 3 C and Ru; counted from free Ru(EtCp)2's C bonded to 3 C and Ru; its sort is unchecked against measurements", "r²SCAN": -0.65, "HSE06": -0.67, "PBEsol": -0.7}, {"member": "bare α-Al₂O₃(0001)", "note": "1s of C in Ru(EtCp)2, bonded to 3 C and Ru; counted from free Ru(EtCp)2's C bonded to 3 C and Ru; its sort is unchecked against measurements", "r²SCAN": 0.4, "HSE06": 0.37, "PBEsol": 0.36}, {"member": "bare Cu₂O(111)", "note": "1s of C in Ru(EtCp)2, bonded to 3 C and Ru; counted from free Ru(EtCp)2's C bonded to 3 C and Ru; its own record has a doubt; its sort is unchecked against measurements. Its energy was slow to settle, probably as electrons drifted into a level that the hole pulls down, so every functional's value may include some or all of that transfer.", "HSE06": 0.33, "PBEsol": 0.2}, {"member": "bare monoclinic ZrO₂(-111)", "note": "1s of C in Ru(EtCp)2, bonded to 3 C and Ru; counted from free Ru(EtCp)2's C bonded to 3 C and Ru; its sort is unchecked against measurements", "r²SCAN": 0.15, "HSE06": 0.15, "PBEsol": 0.1}, {"member": "bare monoclinic HfO₂(-111)", "note": "1s of C in Ru(EtCp)2, bonded to 3 C and Ru; counted from free Ru(EtCp)2's C bonded to 3 C and Ru; its sort is unchecked against measurements", "r²SCAN": 0.2, "HSE06": 0.18, "PBEsol": 0.14}]}, {"quantity": "shift from free Ru(EtCp)2's C bonded to 3 H and C, in eV", "methods_and_checks": ["Plane-wave PAW DFT in VASP 6.6.1, as the difference of total energies with and without a core hole, corrected on a surface for the hole's periodic images. Each functional takes the same structure, which r²SCAN+rVV10 in our DFT code relaxed, mostly from a learned potential's proposal. Each element's binding energies are tied to one measured line, so the functionals' agreement on their size shows little, and it's their changes between members that test them. The runs have a frozen core, and on our test molecules r²SCAN's 2p shifts of Al, Si, P and S were on average 6 to 7% larger than all-electron PySCF's, by up to 0.6 eV, and some metals' were off by as large a share or more. A small shift whose initial- and final-state parts nearly cancel can be off by a larger one. A member with unlike atoms of an element gives the sort that its note names. Unless the quantity names an element, that atom can be of another element from one member to the next, as the one that binds comes first. Outside metals each face has its own zero, its vacuum level, so a change of binding energy between faces includes that of their potentials, and spectra wouldn't show it as it stands. Members can differ in their site and coverage, and their own records have the known errors."], "members": [{"member": "bare MgO(100)", "note": "1s of C in Ru(EtCp)2 (which has no bond to the surface), bonded to 3 H and C; counted from free Ru(EtCp)2's C bonded to 3 H and C; its sort is unchecked against measurements", "r²SCAN": -0.77, "HSE06": -0.78, "PBEsol": -0.83}, {"member": "bare α-Al₂O₃(0001)", "note": "1s of C in Ru(EtCp)2, bonded to 3 H and C; the mean of 1 at 0.00 and 1 at 0.39 in r²SCAN; counted from free Ru(EtCp)2's C bonded to 3 H and C; its sort is unchecked against measurements", "r²SCAN": 0.2, "HSE06": 0.19, "PBEsol": 0.15}, {"member": "bare Cu₂O(111)", "note": "1s of C in Ru(EtCp)2, bonded to 3 H and C; counted from free Ru(EtCp)2's C bonded to 3 H and C; its sort is unchecked against measurements", "r²SCAN": -0.32, "HSE06": -0.24, "PBEsol": -0.41}, {"member": "bare monoclinic ZrO₂(-111)", "note": "1s of C in Ru(EtCp)2, bonded to 3 H and C; counted from free Ru(EtCp)2's C bonded to 3 H and C; its sort is unchecked against measurements", "r²SCAN": -0.24, "HSE06": -0.24, "PBEsol": -0.3}, {"member": "bare monoclinic HfO₂(-111)", "note": "1s of C in Ru(EtCp)2, bonded to 3 H and C; counted from free Ru(EtCp)2's C bonded to 3 H and C; its sort is unchecked against measurements", "r²SCAN": 0.05, "HSE06": 0.05, "PBEsol": -0.01}], "agreement": {"margin": 0.1, "all methods": {"on_each_member's_sign": {"agree": 4, "disagree": 0, "too_close_to_tell": 1}, "on_each_pair's_order": {"agree": 9, "disagree": 0, "too_close_to_tell": 1}}, "HSE06 against r²SCAN": {"on_each_member's_sign": {"agree": 4, "disagree": 0, "too_close_to_tell": 1}, "on_each_pair's_order": {"agree": 9, "disagree": 0, "too_close_to_tell": 1}, "mean_difference": 0.012, "mean_absolute_difference_as_percent_of_the_mean_size": 6.3, "mean_absolute_difference_in_changes_between_members_as_percent_of_their_mean_size": 8.2}, "PBEsol against r²SCAN": {"on_each_member's_sign": {"agree": 4, "disagree": 0, "too_close_to_tell": 1}, "on_each_pair's_order": {"agree": 9, "disagree": 0, "too_close_to_tell": 1}, "mean_difference": -0.064, "mean_absolute_difference_as_percent_of_the_mean_size": 20.3, "mean_absolute_difference_in_changes_between_members_as_percent_of_their_mean_size": 3.5}}}, {"quantity": "shift from free Ru(EtCp)2's C bonded to 2 H and 2 C, in eV", "methods_and_checks": ["Plane-wave PAW DFT in VASP 6.6.1, as the difference of total energies with and without a core hole, corrected on a surface for the hole's periodic images. Each functional takes the same structure, which r²SCAN+rVV10 in our DFT code relaxed, mostly from a learned potential's proposal. Each element's binding energies are tied to one measured line, so the functionals' agreement on their size shows little, and it's their changes between members that test them. The runs have a frozen core, and on our test molecules r²SCAN's 2p shifts of Al, Si, P and S were on average 6 to 7% larger than all-electron PySCF's, by up to 0.6 eV, and some metals' were off by as large a share or more. A small shift whose initial- and final-state parts nearly cancel can be off by a larger one. A member with unlike atoms of an element gives the sort that its note names. Unless the quantity names an element, that atom can be of another element from one member to the next, as the one that binds comes first. Outside metals each face has its own zero, its vacuum level, so a change of binding energy between faces includes that of their potentials, and spectra wouldn't show it as it stands. Members can differ in their site and coverage, and their own records have the known errors."], "members": [{"member": "bare MgO(100)", "note": "1s of C in Ru(EtCp)2 (which has no bond to the surface), bonded to 2 H and 2 C; counted from free Ru(EtCp)2's C bonded to 2 H and 2 C; its sort is unchecked against measurements", "r²SCAN": -0.57, "HSE06": -0.59, "PBEsol": -0.62}, {"member": "bare α-Al₂O₃(0001)", "note": "1s of C in Ru(EtCp)2, bonded to 2 H and 2 C; counted from free Ru(EtCp)2's C bonded to 2 H and 2 C; its sort is unchecked against measurements", "r²SCAN": -0.02, "HSE06": -0.03, "PBEsol": -0.07}, {"member": "bare Cu₂O(111)", "note": "1s of C in Ru(EtCp)2, bonded to 2 H and 2 C; counted from free Ru(EtCp)2's C bonded to 2 H and 2 C; its sort is unchecked against measurements", "r²SCAN": -0.17, "HSE06": -0.09}, {"member": "bare monoclinic ZrO₂(-111)", "note": "1s of C in Ru(EtCp)2, bonded to 2 H and 2 C; counted from free Ru(EtCp)2's C bonded to 2 H and 2 C; its sort is unchecked against measurements", "r²SCAN": 0.04, "HSE06": 0.04, "PBEsol": -0.01}, {"member": "bare monoclinic HfO₂(-111)", "note": "1s of C in Ru(EtCp)2, bonded to 2 H and 2 C; counted from free Ru(EtCp)2's C bonded to 2 H and 2 C; its sort is unchecked against measurements", "r²SCAN": -0.01, "HSE06": -0.03, "PBEsol": -0.07}]}, {"quantity": "shift from the substrate's own line, of a surface atom that the species has changed, in eV", "methods_and_checks": ["Plane-wave PAW DFT in VASP 6.6.1, as the difference of total energies with and without a core hole, corrected on a surface for the hole's periodic images. Each functional takes the same structure, which r²SCAN+rVV10 in our DFT code relaxed, mostly from a learned potential's proposal. Each element's binding energies are tied to one measured line, so the functionals' agreement on their size shows little, and it's their changes between members that test them. The runs have a frozen core, and on our test molecules r²SCAN's 2p shifts of Al, Si, P and S were on average 6 to 7% larger than all-electron PySCF's, by up to 0.6 eV, and some metals' were off by as large a share or more. A small shift whose initial- and final-state parts nearly cancel can be off by a larger one. A member with unlike atoms of an element gives the sort that its note names. Unless the quantity names an element, that atom can be of another element from one member to the next, as the one that binds comes first. Outside metals each face has its own zero, its vacuum level, so a change of binding energy between faces includes that of their potentials, and spectra wouldn't show it as it stands. Members can differ in their site and coverage, and their own records have the known errors."], "members": [{"member": "bare α-Al₂O₃(0001)", "note": "2p3/2 of surface Al bonded to 3 O, and to Ru of the species; its sort is unchecked against measurements", "r²SCAN": -0.41, "PBEsol": -0.28}, {"member": "bare Cu₂O(111)", "note": "2p3/2 of surface Cu bonded to O, and to 2 C of the species; its sort is unchecked against measurements", "r²SCAN": 0.51, "HSE06": 0.54, "PBEsol": 0.49}, {"member": "bare monoclinic ZrO₂(-111)", "note": "3d5/2 of surface Zr bonded to 6 O, and to C of the species; its sort is unchecked against measurements", "r²SCAN": 0.0, "HSE06": 0.05, "PBEsol": -0.02}, {"member": "bare monoclinic HfO₂(-111)", "note": "4f7/2 of surface Hf bonded to 6 O, and to C of the species; its sort is unchecked against measurements", "r²SCAN": 0.05, "HSE06": 0.11, "PBEsol": 0.04}]}]}